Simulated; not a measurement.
{"fragment": "CNH", "formula": "CHN", "face": "tetragonal MoSi₂(112)", "about": "Part of a network of reactions for the thermal atomic layer deposition of MoSi2 on itself. The slab was cut from the crystal at rev-vdW-DF2's lattice (a = 3.215, c = 7.867 Å), and is 8.3 Å thick, with its lowest 57% of atoms held and Si outermost. In rev-vdW-DF2 it had the lowest surface energy of 19 endings of 9 low-index faces that aren't polar, each in its smallest cell, at chemical potentials midway between those of the film's equilibria with its two neighbouring solids. In rev-vdW-DF2's tests of this slab with Cl, CO and an adatom, a finer k-mesh than the energies' moved an energy of adsorption by up to 0.02 eV (1.8%), a wider cell (where the site was the same) by 0.03 eV (2.3%), and more held layers by 0.09 eV (7.4%), where the percentages are of those energies' mean size. Its outer atoms shift off their symmetric places, in patterns that lie within 0.02 eV a cell of one another. The film is taken to be this form of the crystal, though it may grow in another, or be amorphous.", "method": "Plane-wave PAW DFT. rev-vdW-DF2 made the structures and vibrations, from starts that learned potentials proposed, and r²SCAN+rVV10, optB88-vdW and RPBE are single points on those structures. optB88-vdW is close kin to rev-vdW-DF2, so their agreement shows little, and RPBE has no dispersion, so it binds large fragments too weakly. A star marks what is adsorbed. Each fragment is alone in its cell on a clean face, where a film that grows is crowded and rough. Energies are electronic, with no zero-point energy unless they say so. The slab is Mo24Si60, with its lowest 48 atoms held, in a cell of 1.24 nm² by 22.5 Å, with a dipole correction. Its k-mesh is 2×2 shifted for structures and 3×3 for energies, which are extrapolated from a Gaussian smearing of 0.2 eV. Each energy had a search for lower electronic states. rev-vdW-DF2's also tested for a magnet, and the other methods have spin only where it found one. Free molecules and solids were relaxed in rev-vdW-DF2 too, in cells and meshes of their own, and each method has one cutoff for them and the slab. Atoms count as bonded within 1.22 times the sum of their covalent radii plus 0.1 Å, and hollows of different stacking aren't told apart. Wavenumbers are with the slab held still, so by the reduced mass the stretch of a bond to one of its atoms is too low, by up to about half where that atom is much the lighter.", "search": "The learned potential PET-MAD relaxed 40 starts, which were made by docking it at random sites. It then tried 16 changes to the lowest. Another learned potential relaxed 96 more starts. DFT relaxed 5 of the proposed structures.", "known_errors": ["Against 9 binding energies of H, O and small molecules on Ru, Rh and Ir, derived from measurements, the mean absolute error was 0.33 eV (29% of the mean size) in rev-vdW-DF2, 0.49 (43%) in r²SCAN+rVV10, 0.33 (29%) in optB88-vdW and 0.29 (25%) in RPBE. In rev-vdW-DF2, all of them were too strong. RPBE's error is mostly that of NH₃ and two alkanes, which it binds too weakly or not at all. In rev-vdW-DF2, 7 differences between them of over 0.2 eV (0.61 on average) were 25% off, and 100% had the right sign. So rev-vdW-DF2 missed our pass mark (0.2 eV and 25%, with differences under 50% off and 85% right in sign). Trends between faces are barely tested. No measured case had a halogen, a precursor or a large ligand, or was on Mo or a compound.", "A random 75 early fragments were searched again, about three times as hard and from another seed. In rev-vdW-DF2 that found a state over 0.1 eV lower (3% of a mean formation energy) in 6 of them, by at most 0.8 eV. The larger ones among them had had about 50 to 65 starts on PET-MAD, where later ones have 112."], "formation_energy_eV": {"reaction": "CH4(g) + NH3(g) → CNH* + 3 H2(g)", "rev-vdW-DF2": 1.92, "r²SCAN+rVV10": 2.14, "optB88-vdW": 1.88, "RPBE": 2.66, "range": "0.78 eV, 36% of their mean size (0.26 eV without RPBE)", "signs": "agree"}, "in_rev-vdW-DF2": {"bonded": "C to 1 Mo and 2 Si; N to 1 Mo and 1 Si", "bonds_to_the_slab_Å": {"C1–Si(s)": [1.86, 1.94], "C1–Mo(s)": [2.22], "N2–Si(s)": [1.9], "N2–Mo(s)": [2.25]}, "own_bonds_Å": {"C1–N2": 1.43, "N2–H3": 1.03}, "bader_charge_e": -2.08, "bader_charges_e": {"C1": -1.14, "N2": -1.33, "H3": 0.39}, "work_function_eV": {"clean": 4.58, "with_it": 4.35}, "d_band_centre_of_the_bonded_atoms_when_clean_eV": -0.28, "largest_move_of_a_slab_atom_Å": 0.47, "wavenumbers_cm-1": "316 395 457 521 653 707 1019 1238 3344", "poses_and_their_eV_above_it_on_the_structures_mesh": [["C to 1 Mo and 2 Si; N to 1 Mo and 1 Si", 0.0], ["C to 1 Mo and 2 Si; N to 1 Si", 0.19], ["C to 2 Si; N to 1 Si", 0.48], ["C to 1 Mo and 2 Si; N to 2 Si", 0.8]], "structure_Å": "C1 0.00 0.00 0.62; N2 -1.30 -0.50 0.94; H3 -1.86 0.13 1.54; Mo(s) -1.25 0.18 -1.20; Si(s) 1.34 -0.86 -0.34; Si(s) 0.26 1.87 0.18; Si(s) -2.22 -1.82 -0.07"}, "run_times": ["a search for a fragment's poses with the learned potential PET-MAD (87 atoms): 166 s on 16 vCPUs (AMD EPYC).", "relaxations with a learned potential, and not DFT (87 atoms): 16 s on one shared H100.", "rev-vdW-DF2 relaxation of a slab, 6 runs (84 to 87 atoms): 23 to 102 s each on 16 vCPUs (AMD EPYC).", "rev-vdW-DF2 single point on a slab, with a search for lower electronic states, 3 runs (84 to 87 atoms): 14 to 262 s each on 16 vCPUs (AMD EPYC).", "r²SCAN+rVV10 single point on a slab, with a search for lower electronic states, 2 runs (84 to 87 atoms): 67 to 121 s each on 16 vCPUs (AMD EPYC).", "optB88-vdW single point on a slab, with a search for lower electronic states, 2 runs (84 to 87 atoms): 36 to 39 s each on 16 vCPUs (AMD EPYC).", "RPBE single point on a slab, with a search for lower electronic states, 2 runs (84 to 87 atoms): 15 to 35 s each on 16 vCPUs (AMD EPYC).", "rev-vdW-DF2 force constants of an adsorbate by finite differences in the DFT code (87 atoms): 262 s on 16 vCPUs (AMD EPYC)."]}